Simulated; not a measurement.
{"step": "Ru(C6H6)* + O* → Ru(cyclo[CCHCHCHCHCH])* + OH*", "abbreviations": {"C6H6": "benzene, C6H6"}, "face": "Ru(10-15)", "about": "Part of a network of reactions for the thermal atomic layer deposition of Ru on itself. The slab was cut from the crystal at rev-vdW-DF2's lattice (a = 2.711, c = 4.276 Å), and is 7.2 Å thick, with its lowest 50% of atoms held. It has narrow (0001) terraces, between steps of both close-packed sorts. In rev-vdW-DF2's tests of this slab with Cl, CO and an adatom, a finer k-mesh than the energies' moved an energy of adsorption by up to 0.01 eV (0.6%), a wider cell (where the site was the same) by 0.01 eV (0.6%), and more held layers by 0.13 eV (7.0%), where the percentages are of those energies' mean size.", "method": "Plane-wave PAW DFT in our DFT code. rev-vdW-DF2 made the structures and vibrations, from starts that learned potentials proposed, and r²SCAN+rVV10, optB88-vdW and RPBE are single points on those structures. optB88-vdW is close kin to rev-vdW-DF2, so their agreement shows little, and RPBE has no dispersion, so it binds large fragments too weakly. A star marks what is adsorbed. Each fragment is alone in its cell on a clean face, where a film that grows is crowded and rough. Energies are electronic, with no zero-point energy unless they say so. The slab is Ru80, with its lowest 40 atoms held, in a cell of 1.35 nm² by 25 Å, with a dipole correction. Its k-mesh is 2×2 shifted for structures and 3×3 for energies, which are extrapolated from a Gaussian smearing of 0.2 eV. Each energy had a search for lower electronic states. rev-vdW-DF2's also tested for a magnet, and the other methods have spin only where it found one. Wavenumbers are with the slab held still, so by the reduced mass the stretch of a bond to one of its atoms is too low, by up to about half where that atom is much the lighter. Reactants and products are each at their lowest found, and apart, from runs that aren't among those timed here. Atoms count as bonded within 1.22 times the sum of their covalent radii plus 0.1 Å, and hollows of different stacking aren't told apart.", "search": "The learned potential PET-MAD began 18 scans and 40 guesses with the bonds half made, and refined the lowest, which it also tried at 24 other places. Another learned potential climbed from 32 copies of the lowest tops. DFT tried 2 of the lowest paths, and a lower one may exist. Moves between sites and conformers are taken to be faster than the step. One calculator jumped between all these structures, which is the likely cause of any warning on its trajectory's energy.", "known_errors": ["Against 15 barriers of small molecules on Ru, Rh, Ir and NiAl, derived from measurements (three are those of functionals that match molecular beams, one of them RPBE), the mean absolute error was 0.41 eV (46% of the mean size) in rev-vdW-DF2, 0.50 (55%) in r²SCAN+rVV10, 0.35 (39%) in optB88-vdW and 0.16 (18%) in RPBE. On average rev-vdW-DF2 put the 7 from the gas 0.56 eV (77%) too low, the 5 splittings on the surface 0.29 eV (31%) too low and the 3 recombinations 0.28 eV (22%) too high. In rev-vdW-DF2, 29 differences between them of over 0.2 eV (0.87 on average) were 58% off, and 86% had the right sign. So rev-vdW-DF2 missed our pass mark (0.2 eV and 25%, with differences under 50% off and 85% right in sign). RPBE met it. Trends between faces are barely tested. No measured case had a halogen, a precursor or a large ligand, or was on Mo or a silicide.", "In all 26 whole reactions that were checked against tabulated enthalpies (of metal halides, carbonyls and RuO₄), all four methods put the way from the gaseous precursor to the film too far uphill, by a mean 1.6 to 1.9 eV a molecule (47% to 57% of the mean size). Their spread doesn't show this error, and how it's shared among the steps is unknown.", "A random 162 steps were searched again on PET-MAD alone, about three times as hard and from another seed. In rev-vdW-DF2 its top was over 0.1 eV lower (about 14% of a typical barrier) in 24, and that much higher in 11. Only 10 of the lower ones were converged saddles that lead to the products, and those were at most 0.5 eV lower.", "As a test of the program alone, VASP made r²SCAN+rVV10 single points on the same structures for 1099 steps of smaller fragments without spin. Its barriers differed from our DFT code's by a mean 0.004 eV (0.6% of their mean size), and by at most 0.03."], "outcome": "The top is a saddle that was converged on DFT's forces, with a negative curvature along its mode. DFT relaxations from its two sides gave the structures before and after it. Those could stop at 0.05 eV/Å, so either may be a shelf and no true minimum.", "top_above_the_reactants_eV": {"rev-vdW-DF2": 1.78, "r²SCAN+rVV10": 1.82, "optB88-vdW": 1.83, "RPBE": 1.8, "range": "0.05 eV, 3% of their mean size (0.05 eV without RPBE)"}, "reaction_energy_eV": {"rev-vdW-DF2": 0.42, "r²SCAN+rVV10": 0.36, "optB88-vdW": 0.49, "RPBE": 0.6, "range": "0.24 eV, 51% of their mean size (0.13 eV without RPBE)", "signs": "agree"}, "rates": {"about": "By transition-state theory, at kT/h over the highest in free energy of the top and the two sides, with no tunnelling, diffusion or count of equivalent paths. Where two fragments meet, a constant is per site, and is to be multiplied by both coverages. The adsorbate's atoms vibrate harmonically on a rigid slab, with imaginary modes and those under 50 cm⁻¹ raised to that, which understates the entropy of what is loosely bound.", "°C": [200, 300, 400], "forward": {"rev-vdW-DF2_zero_point_change_to_the_top_eV": -0.12, "rev-vdW-DF2_prefactor_over_the_top_at_300_°C_per_s": "4.1e+12", "log10_rate_constant_per_s": {"rev-vdW-DF2": [-5.1, -2.0, 0.2], "r²SCAN+rVV10": [-5.5, -2.3, 0.0], "optB88-vdW": [-5.6, -2.4, -0.1], "RPBE": [-5.3, -2.1, 0.1], "range": [0.5, 0.4, 0.3], "range_without_RPBE": [0.5, 0.4, 0.3]}}, "backward": {"rev-vdW-DF2_zero_point_change_to_the_top_eV": -0.08, "rev-vdW-DF2_prefactor_over_the_top_at_300_°C_per_s": "2.1e+12", "log10_rate_constant_per_s": {"rev-vdW-DF2": [-1.3, 1.0, 2.7], "r²SCAN+rVV10": [-2.3, 0.2, 2.0], "optB88-vdW": [-1.0, 1.3, 2.9], "RPBE": [0.4, 2.5, 3.9], "range": [2.7, 2.3, 1.9], "range_without_RPBE": [1.3, 1.1, 0.9]}}}, "in_rev-vdW-DF2": {"apart": {"Ru(C6H6)*": "Ru to 5 Ru; C to 1 Ru (×4)", "O*": "O to 2 Ru", "Ru(cyclo[CCHCHCHCHCH])*": "Ru to 5 Ru; C to 1 Ru (×3); C to 2 Ru", "OH*": "O to 2 Ru"}, "along_the_path": {"before": {"eV_against_the_top_on_the_structures_mesh": -1.17, "parting_C8–H9_Å": 1.09, "forming_H9–O14_Å": 2.19, "bonded": "Ru to 5 Ru; O to 2 Ru"}, "top": {"eV_against_the_top_on_the_structures_mesh": 0.0, "parting_C8–H9_Å": 1.46, "forming_H9–O14_Å": 1.16, "bonded": "Ru to 5 Ru; C to 1 Ru; O to 2 Ru"}, "after": {"eV_against_the_top_on_the_structures_mesh": -0.29, "parting_C8–H9_Å": 2.37, "forming_H9–O14_Å": 0.98, "bonded": "Ru to 5 Ru; C to 1 Ru; O to 2 Ru"}}, "at_the_top": {"bonds_to_the_slab_Å": {"Ru1–Ru(s)": [2.62, 2.62, 2.63, 2.63, 2.79], "C8–Ru(s)": [2.36], "O14–Ru(s)": [2.02, 2.02]}, "own_bonds_Å": {"Ru1–C2": 2.26, "Ru1–C4": 2.29, "C2–C4": 1.43, "Ru1–C6": 2.26, "C4–C6": 1.41, "Ru1–C8": 2.2, "C6–C8": 1.45, "Ru1–C10": 2.26, "C8–C10": 1.45, "Ru1–C12": 2.3, "C2–C12": 1.43, "C10–C12": 1.41, "H9–O14": 1.16}, "bader_charge_e": -0.64, "bader_charges_e": {"Ru1": 0.28, "C2": -0.09, "C4": -0.07, "C6": -0.08, "C8": -0.33, "C10": -0.08, "C12": -0.07, "O14": -0.96}, "work_function_eV": {"clean": 4.87, "with_it": 4.38}, "d_band_centre_of_the_bonded_atoms_when_clean_eV": -1.42, "largest_move_of_a_slab_atom_Å": 0.11, "wavenumbers_cm-1": "1198i 67 111 116 125 139 164 277 293 297 308 349 397 446 534 591 599 643 783 851 885 914 929 947 967 980 1018 1124 1126 1166 1180 1267 1317 1381 1393 1447 1463 3008 3008 3085 3088 3108", "structure_Å": "Ru1 0.00 0.00 0.74; C2 0.60 0.07 2.92; H3 1.60 0.17 3.32; C4 -0.20 1.22 2.67; H5 0.20 2.21 2.89; C6 -1.47 1.08 2.07; H7 -2.05 1.98 1.84; C8 -1.98 -0.21 1.67; H9 -3.43 -0.37 1.65; C10 -1.21 -1.36 2.07; H11 -1.59 -2.37 1.84; C12 0.06 -1.23 2.67; H13 0.66 -2.12 2.89; O14 -4.57 -0.49 1.48; Ru(s) -0.34 1.37 -1.48; Ru(s) -0.04 -1.41 -1.48; Ru(s) -2.40 -0.26 -0.65; Ru(s) 1.91 1.56 -0.15; Ru(s) 2.19 -1.11 -0.15; Ru(s) -4.72 0.92 0.05; Ru(s) -4.41 -1.91 0.05"}}, "doubts": ["Some of these results are doubtful; see the notes after them."], "notes_on_the_results": {"doubts": ["Ru(cyclo[CCHCHCHCHCH])* has a ring that lies on the slab, and holds its Ru by only one carbon, so it's well on the way to splitting."]}, "run_times": ["a search for a fragment's poses with the learned potential PET-MAD (93 atoms): 263 s on 16 vCPUs (AMD EPYC).", "a search for a step's saddles with the learned potential PET-MAD (94 atoms): 1,207 s on 16 vCPUs (Intel Xeon).", "rev-vdW-DF2 search for a saddle and its ends in our DFT code, with the learned potential PET-MAD choosing the steps (94 atoms): 1,215 s on 16 vCPUs (AMD EPYC).", "rev-vdW-DF2 relaxation of a slab in our DFT code (80 atoms): 45 s on 16 vCPUs (AMD EPYC).", "rev-vdW-DF2 single point on a slab in our DFT code, with a search for lower electronic states, 3 runs (80 to 94 atoms): 31 to 626 s each on 16 vCPUs (AMD EPYC, Intel Xeon).", "r²SCAN+rVV10 single point on a slab in our DFT code, with a search for lower electronic states, 2 runs (80 to 94 atoms): 170 to 313 s each on 16 vCPUs (AMD EPYC, Intel Xeon).", "optB88-vdW single point on a slab in our DFT code, with a search for lower electronic states, 2 runs (80 to 94 atoms): 45 to 83 s each on 16 vCPUs (AMD EPYC).", "RPBE single point on a slab in our DFT code, with a search for lower electronic states, 2 runs (80 to 94 atoms): 39 to 61 s each on 16 vCPUs (AMD EPYC).", "searches for saddles and their ends with a learned potential, and not DFT (94 atoms): 29 s on one shared H100.", "rev-vdW-DF2 force constants of an adsorbate by finite differences in our DFT code, 3 runs (94 atoms): 638 to 1,150 s each on 16 vCPUs (AMD EPYC, Intel Xeon)."]}